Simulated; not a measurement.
{"formula": "La2Pd2Si", "space_group": "C2/c", "property": "optical response and colour of a metal", "method": {"name": "r²SCAN", "program": "dft", "known_error": "In our tests on 21 metals, its reflectance near 633 nm missed the measured one by 4 percentage points in the median, but by 19 to 28 in copper, TiN and AuAl₂, and in an earlier test by 38 in VN."}, "notes": ["The spectrum is that of independent particles, without local fields or spin–orbit coupling. The free electrons' damping isn't calculated, but taken as 0.1 eV. The transitions between bands are smeared by 0.1 eV, and their lifetimes, which would smooth peaks and dips, are left out.", "A reflectance is a flat surface's at normal incidence, and the colour is that of its mirror reflection in daylight. They and ε are means over polarisations. The film is free-standing and has that mean ε, and the sunlight is AM1.5G. The sphere is far smaller than the wavelength, and a value for a range is a mean over photon energy.", "r²SCAN misplaces the f levels of La, so the transitions from or to them are unreliable.", "The lowest plasmon is taken as the first energy at which ε₁ rises through zero with an ε₂ under 2, or under 5 if that zero is sharp. The strongest peak of energy loss can lie far higher. Over 8 eV ε₁ often grazes zero, so the plasmon can be many eV wide, and another zero could have counted. Its energy hasn't been tested against measurement."], "values": {"unscreened_plasma_energy_of_free_electrons_eV": 1.73, "least_unscreened_plasma_energy_over_polarisations_eV": 1.17, "polarisation_of_plasmon_and_onset": "in the direction in which the crystal conducts best", "lowest_plasmon_eV": 12.47, "interband_onset_eV": null, "reflectance_percent": {"450 nm": 44, "550 nm": 53, "633 nm": 54, "650 nm": 54}, "permittivity_at_633_nm": {"ε1": 1.1, "ε2": 21}, "interband_ε2": {"0.5 eV": 44, "0.75 eV": 42, "1 eV": 43, "1.25 eV": 32, "1.5 eV": 28, "2 eV": 20, "3 eV": 11, "5 eV": 9.9}, "colour_CIELAB": {"L*": 77, "a*": -1, "b*": 8, "C*": 8}, "sunlight_absorbed_by_an_opaque_piece_percent": 45, "daylight_through_a_10_nm_film_percent": 25, "width_of_hyperbolic_range_eV": 0.0, "absorption_of_a_small_sphere_in_water_um2_per_um3": {"400 to 700 nm": 17, "700 to 1350 nm": 4.6}, "mean_interband_ε2_from_800_to_2500_nm": 38}, "structure": {"cell": {"a": 9.874, "b": 5.65, "c": 8.277, "beta": 105.81}, "sites": [["La", "8f", 0.1502, 0.1412, 0.1523], ["Pd", "8f", 0.1266, 0.3765, 0.4954], ["Si", "4e", 0, 0.6681, 0.25]], "relaxed_in": "r²SCAN", "starting_structure": "a calculated one from the Alexandria database"}, "ground_state": {"method": "r²SCAN", "program": "dft", "energy_above_hull_meV_per_atom": 66, "magnetic_order": "none"}, "notes_on_the_results": {"notes": ["The free electrons' plasma energy is 1.73 eV (2.2 at 10° from c, 1.6 at 26° from a and 1.2 along b). The plasmon is given for light polarised in the direction in which the crystal conducts best. That polarisation's ε₁ first rises through zero at 0.37 eV, but with an ε₂ of 51 that is too damped to count as a plasmon. The lowest zero that is sharp, or has little loss, is the plasmon at 12.47 eV.", "Up to 8 eV, the mean ε₂ of the transitions between bands has a local peak of 13 at 3.8 eV. For light polarised in the direction in which the crystal conducts best, the ε₂ of the transitions between bands is already over 1 at 0.3 eV, the lowest energy that is looked at, so no onset is given. A clear window, in which it stays under 1 just above the plasmon, is looked for only where the plasmon lies under 5 eV.", "At 633 nm, by axis, ε is −2.5 + 16i at 7° from c, 0.39 + 21i along b and 5.4 + 24i nearly perpendicular to the bc plane.", "The absorption of a small sphere of it in water has no strong, clear peak between 0.5 and 5 eV, but rises to 53 μm² per μm³ by 5 eV. The sphere's plasmon needs ε₁ near −3.5 and a small ε₂.", "From 1.10 eV to 2.15 eV, ε₁ is negative for one polarisation and positive for another, and that is the widest of several such stretches. But to count as hyperbolic it has to be larger in size than ε₂ in both, and no such range is 0.05 eV wide. Within that stretch it comes nearest at 1.80 eV, where ε is −3.7 + 19i along c and 6.3 + 23i perpendicular to the bc plane."]}, "run_times": {"this_property": ["r²SCAN single point with independent-particle optics (10 atoms, 288 k-points, 194 bands, k·p interpolation between the k-points): 67 s on 16 vCPUs (AMD EPYC)."]}}